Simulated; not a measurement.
{"formula": "K2RuBr2Cl4", "space_group": "Fmmm", "property": "refractive index and optical absorption", "method": {"name": "r²SCAN+rVV10 by independent particles, moved to HSE06's gap, without excitons, local fields, phonons or spin–orbit coupling", "program": "dft", "known_error": "We have no test on magnets, and in our tests on 54 other crystals with direct gaps over 1.2 eV, it missed the refractive index measured below the gap by 3% on average."}, "notes": ["The onsets share the error of HSE06's gap. In our one test on a magnet of a 4d or 5d metal HSE06's gap was about 2 eV wider than the measured one, and in 44 magnetic insulators of 3d metals it missed by 0.7 eV on average.", "The remaining notes are on the crystal's structure and ground state.", "Without a U, the gap in r²SCAN+rVV10 of a compound with moments on an open d shell can be several times too narrow.", "r²SCAN+rVV10 can choose the wrong magnetic order, or give one to a crystal that really has none."], "caution": "Some of these results are doubtful; see the notes after them.", "structure": {"cell": {"a": 9.283, "b": 10.111, "c": 10.182}, "sites": [["K", "8f", 0.25, 0.25, 0.25], ["Ru", "4a", 0, 0, 0], ["Br", "8i", 0, 0, 0.2454], ["Cl", "8g", 0.2472, 0, 0], ["Cl", "8h", 0, 0.2331, 0]], "relaxed_in": "r²SCAN+rVV10", "starting_structure": "a calculated one from the Alexandria database"}, "values": {"refractive_index_at_long_wavelengths": 2.03, "electronic_permittivity": 4.13, "refractive_index_at_589_nm": 2.21, "refractive_index_at_589_nm_by_polarisation": {"along a": 2.31, "along b": 2.03, "along c": 2.26}, "birefringence_at_long_wavelengths": 0.156, "birefringence_at_589_nm": 0.282, "abbe_number": null, "onset_of_direct_absorption_at_1_per_μm_eV": 2.78, "onset_above_band_gap_eV": 1.09, "onset_of_direct_absorption_at_10_per_μm_eV": 2.82, "direct_absorption_at_589_nm_per_μm": 0.0089, "efficiency_of_an_ideal_solar_cell_0.5_μm_thick_by_direct_absorption_percent": 5.9}, "ground_state": {"method": "r²SCAN+rVV10", "program": "dft", "energy_above_hull_meV_per_atom": 3, "magnetic_order": "antiferromagnetic"}, "notes_on_the_results": {"notes": ["Every transition is moved up by 1.36 eV, which makes the least direct gap 1.76 eV, as in HSE06. The band gap in HSE06 is 1.68 eV, and without phonons nothing is absorbed between the two.", "The transition across r²SCAN+rVV10's least direct gap is forbidden or nearly so: its Kane energy 2|p|²/m is under 0.01 eV. No transition at that point up to 3.0 eV higher has a mean Kane energy of 1 eV.", "Direct absorption that is under 1 per μm, but can still matter in a thick piece, begins at the least direct gap of 1.76 eV.", "Some polarisation reaches 1 per μm at 2.77 eV, and at 3.02 eV all of them do, a spread of 0.25 eV. By axis, it is first reached at 2.77 eV along a, 3.02 eV along b and 2.77 eV along c.", "Up to 9 eV, the mean ε₂, smoothed by 0.1 eV, has peaks of 4.3 at 3.0 eV, 2.1 at 3.7 eV, 4.1 at 5.2 eV and 2.7 at 6.7 eV.", "Light of 589 nm lies above the direct gap, so the index there is the real part of a complex one, which we haven't tested and which can change fast with the wavelength. The mean index rises by 0.2588 from 656 to 486 nm, for an Abbe number of 4.7, which doesn't count, since the crystal absorbs at or near those wavelengths.", "Sunlight (AM1.5G) offers 22.9 mA/cm² above the band gap of 1.68 eV, of which a film 500 nm thick on a mirror, with no reflection at its front, absorbs 4.7 by direct transitions. With only the radiative loss of a perfect absorber with that gap, a film's efficiency would be 5.9%. That is as uncertain as the absorption near the edge.", "The shift exceeds the gap that it corrects, so the strength of the absorption near the edge is uncertain. Where that absorption is strong, the index is uncertain too, even at long wavelengths. In a magnet one shift for all transitions is crude, and those within an ion's own shell, which colour many such crystals, are missing.", "The remaining notes are on the crystal's structure and ground state.", "The crystal's relaxation began in space group I4/mmm with 9 atoms in the primitive cell, and didn't keep that symmetry.", "The ground state leaves out spin–orbit coupling, which is strong on Ru, and can change or remove the moments, and with them the order and any gap."]}, "run_times": {"this_property": ["HSE06 single point with band energies (18 atoms, 3×3×3 k-mesh, bands at 5 k-points, spin-polarised): 63 s on 16 vCPUs (Intel Xeon).", "r²SCAN+rVV10 single point with independent-particle optics (18 atoms, 128 k-points, 32-point k-mesh for the optics, 172 bands, k·p interpolation between the k-points, spin-polarised): 55 s on 16 vCPUs (Intel Xeon).", "r²SCAN+rVV10 single point with independent-particle optics (18 atoms, 128 k-points, 1 k-point for the optics, 33 empty bands, spin-polarised): 52 s on 16 vCPUs (Intel Xeon).", "Together these used 45 vCPU-minutes."]}}